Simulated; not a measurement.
{"formula": "CaGeO3", "space_group": "Pnma", "property": "a first look at the mean thermal expansion and, from orthorhombic up, each axis's", "method": {"name": "quasi-harmonic phonons in a learned potential, starting from the crystal as relaxed in r²SCAN", "program": "the learned potential PET-MAD", "settings": {"potential": "PET-MAD"}, "run_in": "PET-MAD", "by_quantity": ["bulk modulus: PET-MAD, Reuss's bound at 300 K, on a structure that the potential relaxed and DFT didn't", "Grüneisen parameter: PET-MAD, quasi-harmonic to first order, on a structure that the potential relaxed and DFT didn't, at 300 K", "heat capacity: PET-MAD, quasi-harmonic to first order, at constant pressure, on a structure that the potential relaxed and DFT didn't, at 300 K", "linear thermal expansion: PET-MAD, quasi-harmonic to first order, on a structure that the potential relaxed and DFT didn't, at 300 K; a mean over directions", "mean linear thermal expansion: PET-MAD, quasi-harmonic to first order, on a structure that the potential relaxed and DFT didn't; a mean over directions"], "in_general": "The potential, not DFT, relaxes the crystal, whose phonons are calculated with it pulled and pushed. Grüneisen's relation gives the expansion, at the volume of 0 K. A potential's phonons can change erratically with strain. Which axis expands most is often wrong. The potential gives the forces and stresses. Our own scripts relax the crystal and take its compliance and force constants by finite differences, phonopy interpolates those, and the scripts sum over the modes.", "caveats": ["The phonons are on a dense mesh, with the crystal pulled and pushed a little. The axes are those of its cell in Pnma, with a = 5.29, b = 7.46 and c = 5.27 Å. The values along them are very unsure: the length of our pulls alone can part two equivalent directions by 10 × 10⁻⁶/K, as it did when hcp Zr was treated as orthorhombic. It leaves out electrons, spins, defects, melting and other changes of phase, and any anharmonicity beyond the modes' shift with strain.", "This first-order formula was chosen here over the full quasi-harmonic one because it matched measured expansions better, and this crystal may have been among those compared."]}, "values": {"mean_linear_thermal_expansion_at_300_K_by_a_learned_potential_in_10⁻⁶/K": 8.3, "mean_linear_thermal_expansion_from_300_to_1000_K_by_a_learned_potential_in_10⁻⁶/K": 10.1, "mean_Grüneisen_parameter_at_300_K_by_a_learned_potential": 1.53, "thermal_pressure_coefficient_at_300_K_by_a_learned_potential_in_MPa/K": 4.65, "Reuss_bulk_modulus_at_300_K_by_a_learned_potential_in_GPa": "184.1 (and 193.6 at 0 K without vibrations)", "heat_capacity_at_constant_pressure_at_300_K_by_a_learned_potential_in_J/(K·mol_of_atoms)": 19.4, "thermal_expansion_along_a_at_300_K_by_a_learned_potential_in_10⁻⁶/K": 3.5, "thermal_expansion_along_b_at_300_K_by_a_learned_potential_in_10⁻⁶/K": 11.1, "thermal_expansion_along_c_at_300_K_by_a_learned_potential_in_10⁻⁶/K": 10.3}, "structure": {"cell": {"a": 5.285, "b": 7.449, "c": 5.261}, "sites": [["Ca", "4c", 0.035, 0.25, 0.493], ["Ge", "4a", 0, 0, 0], ["O", "4c", 0.4882, 0.25, 0.5676], ["O", "8d", 0.2145, 0.5351, 0.7136]], "relaxed_in": "r²SCAN", "starting_structure": "a calculated one from the Materials Project"}, "notes_on_the_results": {"notes": ["Thermal expansion, quasi-harmonic to first order, in the learned potential PET-MAD, which learned r²SCAN. The potential itself relaxed the crystal, to 10.38 Å³ per atom, and every value here is for that structure, which DFT didn't relax. The phonons are on a dense mesh, with the crystal pulled and pushed a little. The axes are those of its cell in Pnma, with a = 5.29, b = 7.46 and c = 5.27 Å. The values along them are very unsure: the length of our pulls alone can part two equivalent directions by 10 × 10⁻⁶/K, as it did when hcp Zr was treated as orthorhombic. It leaves out electrons, spins, defects, melting and other changes of phase, and any anharmonicity beyond the modes' shift with strain.", "At 300 K the mean linear coefficient is 8.3 × 10⁻⁶/K: 3.5 along a, 11.1 along b and 10.3 along c. The mean coefficient is 2.7 at 100 K, 6.4 at 200 K, 9.3 at 400 K, 9.9 at 500 K, 10.4 at 700 K, 10.7 at 1000 K and 10.8 at 1300 K, and averages 10.1 from 300 to 1000 K. The modes and the stiffness are kept as at 0 K, so a real crystal's coefficient usually rises further when hot.", "At 300 K the coefficient is the mean Grüneisen parameter, 1.53, times the heat capacity, 3.04 J/(K cm³), over three times the bulk modulus, 187.0 GPa by Reuss's bound, all at the volume that zero-point motion gives at 0 K. The first two multiply to the thermal pressure coefficient, by which the pressure rises at fixed volume: 4.65 MPa/K.", "The lowest third of the modes, at 183 cm⁻¹ on average and with 42% of their kinetic energy on Ca, have a Grüneisen parameter of 1.39, and add 3.1 × 10⁻⁶/K to the mean coefficient. For the middle third (332 cm⁻¹, 58% on O) those are 1.54 and 2.9, and for the highest (567 cm⁻¹, 93% on O) 1.73 and 2.3.", "If the cell were held, the thermal pressure would grow by 3.46 along a, 5.28 along b and 5.30 along c, in MPa/K. The compliances that turn that into strain, at the volume of 0 K, are S₁₁ = 3.47, S₂₂ = 4.15, S₃₃ = 3.63, S₁₂ = −1.08, S₁₃ = −0.53 and S₂₃ = −1.34 per TPa.", "Zero-point motion changes the static crystal's volume by +0.90%, and warming to 300 K by a further +0.39%. That takes the bulk modulus from the static crystal's 193.6 GPa to 184.1. The heat capacity at 300 K is 19.2 J/(K·mol of atoms) at constant volume, and 19.4 at constant pressure."]}, "run_times": {"this_calculation": ["The learned potential PET-MAD, relaxation (20 atoms): 13 s on 4 vCPUs (AMD EPYC).", "The learned potential PET-MAD, relaxation, and quasi-harmonic phonons in supercells (20-atom unit cell): 7.1 min on 4 vCPUs (AMD EPYC).", "Together these used 29 vCPU-minutes."]}}